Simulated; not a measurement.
{"formula": "HfCu6Al6", "space_group": "Immm", "property": "orbital make-up of the electronic states", "method": {"name": "r²SCAN, with Löwdin's projections of the states", "program": "our DFT code", "known_error": "In our tests on 61 crystals, our DFT code and VASP agreed within 0.05 eV on a centre and 1 point on a share nine times in ten, but another choice of orbitals often changes a share by 10 to 60% of itself, and typically moves a centre by 0.1 eV, or by 0.3 for an early metal's d and 0.7 for a metal's p."}, "notes": ["Our DFT code projects the states on free atoms' orbitals, made orthogonal by Löwdin's method, and our own script averages over energy, so counts and shares are approximate.", "A shell's centre is the mean energy of the middle 80% of its filled states, over all its element's atoms, and its marks are the means around their 10% and 90% points. Its count includes its share of the bonds, so a formally empty shell has one too.", "Energies are from the Fermi level, and states are counted down to −12 eV, or −17 for Hf 5d and Al 3p. A shell may have gaps between its marks, so its centre is a mean and needn't be a level. Weight in a distant band can pull a mark far out, and the centre too.", "Densities of states are of both spins, and are converged to about 5%, except beside narrow peaks and in dips. Those at the Fermi level are averaged over about 0.1 eV, so beside a steep edge they take in its tail.", "The rest of the states lies in shells that aren't named, such as most elements' outer s, or in no orbital, as between the atoms. Most metals' empty p shells aren't projected on, so their neighbours' counts and shares take in part of that weight.", "These states are calculated without spin–orbit coupling, which would split Hf 5d."], "values": {"filled_shells": {"Hf 5d": {"electrons_per_atom": 3.4, "centre_eV": -2.37, "lower_mark_eV": -6.2, "upper_mark_eV": -0.4}, "Cu 3d": {"electrons_per_atom": 9.7, "centre_eV": -3.91, "lower_mark_eV": -5.2, "upper_mark_eV": -2.6}, "Al 3p": {"electrons_per_atom": 2.5, "centre_eV": -4.04, "lower_mark_eV": -8.2, "upper_mark_eV": -0.9}}, "states_at_the_fermi_level_per_eV_per_atom": 0.3, "mean_states_per_eV_per_atom_in_ranges_from_the_fermi_level": {"−1.5 to 0 eV": 0.36, "−0.3 to 0 eV": 0.28, "0 to 0.3 eV": 0.27, "0 to 1.5 eV": 0.25}, "shares_at_the_fermi_level_percent": {"Al 3p": 38, "Hf 5d": 29, "Cu 3d": 14, "the rest": 20}, "states_at_the_fermi_level_per_eV_per_atom_of_its_element": {"Hf 5d": 1.09, "Cu 3d": 0.087, "Al 3p": 0.24}}, "structure": {"cell": {"a": 4.998, "b": 8.406, "c": 8.501}, "sites": [["Hf", "2a", 0, 0, 0], ["Cu", "4h", 0, 0.2649, 0.5], ["Cu", "8k", 0.25, 0.25, 0.25], ["Al", "4g", 0, 0.3436, 0], ["Al", "4i", 0, 0, 0.3438], ["Al", "4j", 0.5, 0, 0.1853]], "relaxed_in": "r²SCAN", "starting_structure": "a calculated one from the Alexandria database"}, "ground_state": {"method": "r²SCAN", "program": "our DFT code", "energy_above_hull_meV_per_atom": 0, "magnetic_order": "none"}, "notes_on_the_results": {"notes": ["Within 1.5 eV of the Fermi level the density of states, per eV and atom and averaged over about 0.1 eV, is highest (0.54) at the lower end of that range. Within 1.5 eV of the Fermi level it is lowest (0.21) at +0.50 eV."]}, "run_times": {"this_property": ["Our DFT code, r²SCAN single point with density of states (13 atoms, 8×8×8 k-mesh, 15×15×15 k-mesh for the density of states): 47 s on 16 vCPUs (AMD EPYC)."]}}